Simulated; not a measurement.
{"formula": "Y6ZnSe4", "space_group": "Cmcm", "property": "band gap", "method": {"name": "HSE06, without phonons or spin–orbit coupling", "program": "dft", "known_error": "In our tests HSE06 closed several narrow gaps, of up to 0.3 eV, and an optical one of 0.75 eV. A zero can also be false where the real crystal has a lower symmetry."}, "notes": ["The calculation keeps the crystal's symmetry, so it could miss a gap that needs orbitals or charges to order, or atoms to pair."], "values": {"band_gap_eV": 0.0}, "structure": {"cell": {"a": 4.012, "b": 13.251, "c": 20.619}, "sites": [["Y", "4a", 0, 0, 0], ["Y", "4c", 0, 0.1699, 0.25], ["Y", "8f", 0, 0.2729, 0.5915], ["Y", "8f", 0, 0.446, 0.167], ["Zn", "4c", 0, 0.8344, 0.25], ["Se", "8f", 0, 0.0851, 0.1244], ["Se", "8f", 0, 0.3592, 0.0389]], "relaxed_in": "r²SCAN+rVV10", "starting_structure": "a calculated one from the Alexandria database"}, "ground_state": {"method": "r²SCAN+rVV10", "program": "dft", "energy_above_hull_meV_per_atom": 24, "band_gap_eV": 0.0, "magnetic_order": "none"}, "run_times": {"this_property": ["HSE06 single point with band energies (22 atoms, 20 k-points, bands at 8 k-points): 36 s on 32 vCPUs (Intel Xeon)."]}}